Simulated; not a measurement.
{"formula": "Cu2MgSiSe4", "space_group": "Pmn2_1", "property": "elastic stiffness", "method": {"name": "r²SCAN, from the stresses under strains of about 1% with the atoms relaxed, at 0 K", "program": "dft", "known_error": "In our tests of r²SCAN on semiconductors and insulators without moments, the bulk modulus was typically 6% from the measured one (167 crystals), and the shear modulus 4%, mostly too high (57)."}, "notes": ["The constants are the independent ones, in Voigt's notation, with x along a and y in the plane of a and b.", "The first three moduli are a polycrystal's, as Hill's means of Reuss's and Voigt's bounds, and they give the sound speeds and the Debye temperature. The hydrostatic bulk modulus is a single crystal's, in the limit of zero pressure. The minimum conductivity is Cahill's estimate of what vibrations alone would carry in the same solid fully disordered, at high temperature, and isn't the crystal's.", "An elastically stable crystal can still have unstable vibrations.", "The remaining notes are on the crystal's structure and ground state.", "r²SCAN puts Cu's and Ag's filled d levels too high, so such a compound's gap is typically 0.6 to 1.1 eV too narrow, and can close."], "values": {"bulk_modulus_GPa": 65.2, "shear_modulus_GPa": 25.5, "young_modulus_GPa": 67.8, "poisson_ratio": 0.33, "elastically_stable": true, "elastic_constants_GPa": {"C11": 102, "C12": 51.2, "C13": 42.4, "C22": 97.4, "C23": 40.7, "C33": 120, "C44": 22.0, "C55": 22.4, "C66": 24.1}, "density_g_per_cm3": 4.68, "hydrostatic_bulk_modulus_GPa": 65.2, "bulk_modulus_bounds_GPa": [65.2, 65.3], "shear_modulus_bounds_GPa": [25.0, 26.0], "universal_anisotropy_index": 0.2, "bulk_over_shear_modulus": 2.55, "young_moduli_along_x_y_z_GPa": [70.5, 68.0, 97.4], "linear_compressibilities_along_x_y_z_per_TPa": [5.05, 5.69, 4.61], "longitudinal_sound_speed_km_per_s": 4.61, "transverse_sound_speed_km_per_s": 2.34, "mean_sound_speed_km_per_s": 2.62, "debye_temperature_K": 278, "minimum_lattice_thermal_conductivity_W_per_m_K": 0.66}, "measured": ["Measured: density 4.676 g/cm³ (orthorhombic, single crystal, calculated from X-ray cell)."], "structure": {"cell": {"a": 7.955, "b": 6.782, "c": 6.514}, "sites": [["Cu", "4b", 0.2475, 0.1769, 0], ["Mg", "2a", 0, 0.3461, 0.4891], ["Si", "2a", 0, 0.6764, 0.9915], ["Se", "2a", 0, 0.3532, 0.887], ["Se", "2a", 0, 0.6966, 0.3441], ["Se", "4b", 0.2315, 0.8408, 0.8679]], "relaxed_in": "r²SCAN", "starting_structure": "a measured one from the Crystallography Open Database"}, "ground_state": {"method": "r²SCAN", "program": "dft", "energy_above_hull_meV_per_atom": 14, "magnetic_order": "none"}, "run_times": {"this_property": ["r²SCAN relaxation in a fixed cell for the elastic constants, 7 runs (16 atoms, 54 k-points): from 15 s (2 steps) to 58 s (5 steps) on 16 vCPUs (AMD EPYC), summing to 5.0 min."]}}